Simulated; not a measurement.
{"formula": "CdGa2S4", "space_group": "I-4", "property": "relaxed structure and ground state", "method": {"name": "vdW-DF3-opt2", "program": "VASP 6.6.1", "in_general": "The crystal is relaxed with density functional theory in VASP, a plane-wave PAW code, using vdW-DF3-opt2, a nonlocal van der Waals functional, with spin. DFT starts from a learned potential's guess (PET-MAD or PET-OMat) where that lies near the starting structure, and from the starting structure too where the guess goes far. A few collinear magnetic orders are tried wherever a moment survives, and the relaxation keeps the starting symmetry unless such an order lowers it. All this is at 0 K, for perfectly ordered crystals, without zero-point energy, spin–orbit coupling or a Hubbard U. VASP gives the energies, forces and stresses, and our own optimiser moves the atoms and the cell, with the stress corrected for the finite cutoff."}, "structure": {"cell": {"a": 5.539, "c": 10.24}, "sites": [["Cd", "2a", 0, 0, 0], ["Ga", "2b", 0, 0, 0.5], ["Ga", "2c", 0, 0.5, 0.25], ["S", "8g", 0.2267, 0.2365, 0.6386]], "relaxed_in": "vdW-DF3-opt2", "starting_structure": "a measured one from the Crystallography Open Database", "before_relaxation": {"space_group": "I-4", "cell": {"a": 5.576, "c": 10.074}, "sites": [["Cd", "2a", 0, 0, 0], ["Ga", "2b", 0, 0, 0.5], ["Ga", "2c", 0, 0.5, 0.25], ["S", "8g", 0.23, 0.24, 0.64]]}}, "values": {"volume_Å3_per_atom": 22.44, "density_g_per_cm3": 4.02, "formation_energy_eV_per_atom": -0.72, "band_gap_eV": 2.05, "least_direct_gap_eV": 2.05, "magnetic_order": "none"}, "measured": ["Measured at an unlisted temperature: a = 5.576 Å and c = 10.074 Å (Hahn et al., Zeitschrift für anorganische und allgemeine Chemie 279, 241, 1955; COD 1537372). The relaxed volume is 0.3% larger. In the measured cell, the relaxed fractional coordinates put every atom within 0.03 Å of its measured place."], "notes_on_the_results": {"notes": ["Relaxed CdGa₂S₄: space group I-4, 7 atoms in the primitive cell, 22.44 Å³ per atom, 4.02 g/cm³", "Neighbours: Cd has 4 S at 2.54 Å [CdS₄ tetrahedron]. Ga1 has 4 S at 2.30 Å [GaS₄ tetrahedron, angles 104 to 112°]. Ga2 has 4 S at 2.30 Å [GaS₄ tetrahedron, angles 104 to 121°]. S has 2 Ga at 2.30 Å (110° apart) and 1 Cd at 2.54 Å. The shortest Cd–Ga distance is 3.77 Å and Ga–Ga 3.77 Å.", "Formation energy: −0.720 eV per atom, from hcp Cd (space group P6_3/mmc), α-Ga (space group Cmce) and orthorhombic S₈ (space group Fddd).", "Magnetism: no moments survive from a start with parallel spins.", "Band gap (vdW-DF3-opt2): 2.05 eV, direct, at Γ."]}, "run_times": {"this_calculation": ["VASP, vdW-DF3-opt2 single point, 2 runs (7 atoms): 21 s (32 k-points, spin-polarised, light settings) and 38 s (128 k-points) on 16 vCPUs (AMD EPYC).", "The learned potential PET-OMat, finite-difference Hessian to precondition DFT's relaxation (7 atoms): 9 s on 4 vCPUs (Intel Xeon).", "VASP, vdW-DF3-opt2 relaxation (7 atoms, 32 k-points, 3 steps): 56 s on 16 vCPUs (Intel Xeon).", "VASP, vdW-DF3-opt2 single point with band energies (7 atoms, 4×4×4 k-mesh, bands at 98 k-points): 63 s on 16 vCPUs (AMD EPYC).", "Together these used 48 vCPU-minutes."]}}